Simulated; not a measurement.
{"formula": "NiRh3As2", "space_group": "Ibam", "property": "orbital make-up of the electronic states", "method": {"name": "r²SCAN, with Löwdin's projections of the states", "program": "our DFT code", "known_error": "In our tests on 61 crystals, our DFT code and VASP agreed within 0.05 eV on a centre and 1 point on a share nine times in ten, but another choice of orbitals often changes a share by 10 to 60% of itself, and typically moves a centre by 0.1 eV, or by 0.3 for an early metal's d and 0.7 for a metal's p."}, "notes": ["Our DFT code projects the states on free atoms' orbitals, made orthogonal by Löwdin's method, and our own script averages over energy, so counts and shares are approximate.", "A shell's centre is the mean energy of the middle 80% of its filled states, over all its element's atoms, and its marks are the means around their 10% and 90% points. Its count includes its share of the bonds, so a formally empty shell has one too.", "Energies are from the Fermi level, and states are counted down to −12 eV, or −17 for As 4s and As 4p. A shell may have gaps between its marks, so its centre is a mean and needn't be a level. Weight in a distant band can pull a mark far out, and the centre too.", "Densities of states are of both spins, and are converged to about 5%, except beside narrow peaks and in dips. Those at the Fermi level are averaged over about 0.1 eV, so beside a steep edge they take in its tail.", "The rest of the states lies in shells that aren't named, such as most elements' outer s, or in no orbital, as between the atoms. Most metals' empty p shells aren't projected on, so their neighbours' counts and shares take in part of that weight."], "structure": {"cell": {"a": 5.177, "b": 12.307, "c": 5.266}, "sites": [["Ni", "4a", 0, 0, 0.25], ["Rh", "4b", 0.5, 0, 0.25], ["Rh", "8j", 0.2302, 0.1842, 0], ["As", "8j", 0.2425, 0.874, 0]], "relaxed_in": "r²SCAN", "starting_structure": "a calculated one from the Alexandria database"}, "values": {"filled_shells": {"Ni 3d": {"electrons_per_atom": 8.9, "centre_eV": -2.0, "lower_mark_eV": -4.1, "upper_mark_eV": -0.7}, "Rh 4d": {"electrons_per_atom": 8.3, "centre_eV": -2.51, "lower_mark_eV": -5.4, "upper_mark_eV": -0.6}, "As 4s": {"electrons_per_atom": 1.5, "centre_eV": -12.63, "lower_mark_eV": -13.3, "upper_mark_eV": -8.3}, "As 4p": {"electrons_per_atom": 3.4, "centre_eV": -5.24, "lower_mark_eV": -6.9, "upper_mark_eV": -2.3}}, "states_at_the_fermi_level_per_eV_per_atom": 0.44, "mean_states_per_eV_per_atom_in_ranges_from_the_fermi_level": {"−1.5 to 0 eV": 1.28, "−0.3 to 0 eV": 0.61, "0 to 0.3 eV": 0.35, "0 to 1.5 eV": 0.36}, "shares_at_the_fermi_level_percent": {"Rh 4d": 64, "Ni 3d": 17, "As 4p": 12, "As 4s": 4, "the rest": 3}, "states_at_the_fermi_level_per_eV_per_atom_of_its_element": {"Ni 3d": 0.44, "Rh 4d": 0.56, "As 4s": 0.048, "As 4p": 0.15}}, "ground_state": {"method": "r²SCAN", "program": "our DFT code", "energy_above_hull_meV_per_atom": 85, "magnetic_order": "none"}, "notes_on_the_results": {"notes": ["Within 1.5 eV of the Fermi level the density of states, per eV and atom and averaged over about 0.1 eV, is highest (1.98) at −0.70 eV. Within 1.5 eV of the Fermi level it is lowest (0.16) at +0.55 eV."]}, "run_times": {"this_property": ["Our DFT code, r²SCAN single point with density of states (12 atoms, 8×8×8 k-mesh, 14×14×14 k-mesh for the density of states): 77 s on 16 vCPUs (Intel Xeon)."]}}